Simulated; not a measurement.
{"formula": "CdSO4", "space_group": "Pmn2_1", "property": "relaxed structure and ground state", "method": {"name": "PBEsol", "program": "VASP 6.6.1", "in_general": "The crystal is relaxed with density functional theory in VASP, a plane-wave PAW code, using PBEsol, a GGA functional, with spin. DFT starts from a learned potential's guess (PET-MAD or PET-OMat) where that lies near the starting structure, and from the starting structure too where the guess goes far. A few collinear magnetic orders are tried wherever a moment survives, and the relaxation keeps the starting symmetry unless such an order lowers it. All this is at 0 K, for perfectly ordered crystals, without zero-point energy, spin–orbit coupling, a Hubbard U or long-range dispersion forces. VASP gives the energies, forces and stresses, and our own optimiser moves the atoms and the cell, with the stress corrected for the finite cutoff.", "caveats": ["This is the usual orthorhombic CdSO₄. We have no sound structure of the trigonal form that has also been reported."]}, "values": {"volume_Å3_per_atom": 12.26, "density_g_per_cm3": 4.7, "formation_energy_eV_per_atom": -1.435, "band_gap_eV": 3.24, "least_direct_gap_eV": 3.5, "magnetic_order": "none"}, "structure": {"cell": {"a": 6.525, "b": 4.732, "c": 4.766}, "sites": [["Cd", "2a", 0, 0.1347, 0], ["S", "2a", 0, 0.6677, 0.4706], ["O", "2a", 0, 0.3608, 0.4106], ["O", "2a", 0, 0.7028, 0.7801], ["O", "4b", 0.1816, 0.8094, 0.3386]], "relaxed_in": "PBEsol", "starting_structure": "a measured one from the Crystallography Open Database", "before_relaxation": {"space_group": "Pmn2_1", "cell": {"a": 6.558, "b": 4.698, "c": 4.719}, "sites": [["Cd", "2a", 0, 0.1416, 0], ["S", "2a", 0, 0.6657, 0.4806], ["O", "2a", 0, 0.36, 0.4203], ["O", "2a", 0, 0.7009, 0.7921], ["O", "4b", 0.1798, 0.8052, 0.3513]]}}, "measured": ["Measured at an unlisted temperature: a = 6.558 Å, b = 4.698 Å and c = 4.719 Å (Zeitschrift für Kristallographie 153, 121, 1980; COD 8103529). The relaxed volume is 1.2% larger. In the measured cell, the relaxed fractional coordinates put every atom within 0.06 Å of its measured place."], "notes_on_the_results": {"notes": ["Relaxed CdSO₄: space group Pmn2_1, 12 atoms in the primitive cell, 12.26 Å³ per atom, 4.70 g/cm³", "Neighbours: Cd has 7 O (6 at 2.23 to 2.53 and 1 at 2.89 Å) [1 more O at 3.01 Å]. S has 4 O (2 at 1.48 and 2 at 1.50 Å). O1 has 1 S at 1.48 Å and 1 Cd at 2.23 Å (S–O–Cd 130°). O2 has 1 S at 1.48 Å and 2 Cd at 2.30 and 2.89 Å. O3 has 1 S at 1.50 Å and 2 Cd at 2.23 and 2.53 Å. The shortest Cd–S distance is 3.15 Å.", "Formation energy: −1.435 eV per atom, from hcp Cd (space group P6_3/mmc), orthorhombic S₈ (space group Fddd) and O₂ molecules.", "Magnetism: no moments survive from a start with parallel spins.", "Band gap (PBEsol): 3.24 eV, indirect, from the zone-boundary point k = (0, 0.5, 0) to Γ. The least direct gap is 3.50 eV, at Γ. Here k is in the reciprocal axes of the conventional cell."]}, "run_times": {"this_calculation": ["VASP, PBEsol single point, 2 runs (12 atoms): 31 s (36 k-points, spin-polarised, light settings) and 43 s (150 k-points) on 16 vCPUs.", "The learned potential PET-OMat, finite-difference Hessian to precondition DFT's relaxation (12 atoms): 10 s on 4 vCPUs (Intel Xeon).", "VASP, PBEsol relaxation (12 atoms, 36 k-points, 3 steps): 66 s on 16 vCPUs (Intel Xeon).", "VASP, PBEsol single point with band energies (12 atoms, 72 k-points, bands at 129 k-points): 94 s on 16 vCPUs (Intel Xeon).", "Together these used 63 vCPU-minutes."]}}